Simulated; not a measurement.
{"formula": "CoRhAsO6", "space_group": "P-31c", "property": "Bader charges", "method": {"name": "r²SCAN+U (U = 2.3 eV on Co), with Bader's analysis of the density", "program": "our DFT code", "known_error": "In our tests on over 100 crystals, our DFT code's and VASP's mean charges of an element differed by 0.01 e in the median, and by about 0.3 e at most, in perchlorates, where our DFT code's match a calculation with all the electrons."}, "notes": ["A Bader charge is not an oxidation state: in a salt it's usually smaller, and in an alloy it also counts how the atoms share the space.", "Our own script averages the atoms' charges, and gives any maximum of the density on a bond between two like atoms of a non-metal or metalloid to those atoms.", "Electrons between the atoms, as in an electride, count as an atom's unless the density has a maximum there.", "The remaining notes are on the crystal's structure and ground state.", "r²SCAN+U can choose the wrong magnetic order, or give one to a crystal that really has none."], "caution": "The crystal's structure or ground state is in some doubt; see the notes after the results.", "values": {"mean_charges_e": {"Co": 1.56, "Rh": 1.75, "As": 2.84, "O": -1.03}, "mean_basin_volumes_Å3": {"Co": 9.0, "Rh": 10.4, "As": 5.9, "O": 11.1}}, "structure": {"cell": {"a": 4.949, "c": 8.677}, "sites": [["Co", "2b", 0, 0, 0], ["Rh", "2c", "1/3", "2/3", 0.25], ["As", "2d", "2/3", "1/3", 0.25], ["O", "12i", 0.0184, 0.3606, 0.6342]], "relaxed_in": "r²SCAN+U (U = 2.3 eV on Co)", "starting_structure": "a calculated one from the Alexandria database"}, "ground_state": {"method": "r²SCAN+U", "program": "our DFT code", "energy_above_hull_meV_per_atom": 78, "magnetic_order": "ferromagnetic", "kind_of_order_is_decided_in_this_method": false}, "notes_on_the_results": {"notes": ["The remaining notes are on the crystal's structure and ground state.", "The magnetic order is undecided, since the lowest states are too close to rank with confidence.", "The Co and Rh ions lie on a symmetry axis and, by a rough count from the net moment, may have their d level partly filled, and no run started from a Jahn–Teller distortion that alternates from ion to ion. So r²SCAN+U could have missed a gap that needs such a distortion, or an order of the orbitals or charges.", "The crystal comes out as a metal with its U, which suits insulators: a U favours moments, and an order of charges or orbitals that would open a gap can be missed.", "The ground state leaves out spin–orbit coupling, which is strong on Rh, and can change or remove the moments, and with them the order and any gap."]}, "run_times": {"this_property": ["Our DFT code, r²SCAN+U single point with Bader charges (18 atoms, 294 k-points, spin-polarised): 24 s on 16 vCPUs (AMD EPYC)."]}}